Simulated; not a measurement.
{"formula": "BaAg6Sn6", "space_group": "Immm", "property": "plasma frequency and Fermi velocity", "method": {"name": "r²SCAN", "program": "The DFT code and BoltzTraP2 26.3.1", "known_error": "In our tests on 28 metals, its plasma frequencies missed the measured ones by 13% in the median and were mostly too high, most of all in the magnets Fe and FeSn, at 1.7 and 2.6 times the measured."}, "notes": ["BoltzTraP2 interpolated the bands from 6141 irreducible k-points. The sums over the Fermi surface are at 300 K, without spin–orbit coupling. The plasma frequency is Drude's, unscreened. All electrons are taken to have one mean free path λ, which isn't calculated. Correlations that make electrons heavier are left out.", "The remaining notes are on the crystal's structure and ground state.", "r²SCAN puts grey tin, the reference for Sn, about 0.1 eV per atom too far below white tin, the metal (against the real difference in Mehl et al., arXiv:2010.07168). So a metal's formation energy can be about 0.1 eV too high for each Sn atom, as our fit to measured intermetallics also finds, with a wide scatter. That changes its energy above the hull only where elemental Sn is a competing phase."], "values": {"plasma_frequency_eV": 4.65, "rms_fermi_velocity_1e5_m_per_s": 7.42, "resistivity_times_mean_free_path_1e-16_ohm_m2": 18.2, "lowest_plasma_frequency_eV": 4.45, "highest_plasma_frequency_eV": 4.76, "resistivity_times_mean_free_path_along_best_axis_1e-16_ohm_m2": 16.9, "resistivity_times_mean_free_path_along_worst_axis_1e-16_ohm_m2": 21.2}, "structure": {"cell": {"a": 6.043, "b": 9.708, "c": 10.209}, "sites": [["Ba", "2a", 0, 0, 0], ["Ag", "4h", 0, 0.2608, 0.5], ["Ag", "8k", 0.25, 0.25, 0.25], ["Sn", "4g", 0, 0.3503, 0], ["Sn", "4i", 0, 0, 0.3461], ["Sn", "4j", 0.5, 0, 0.1814]], "relaxed_in": "r²SCAN", "starting_structure": "a calculated one from the Alexandria database"}, "ground_state": {"method": "r²SCAN", "program": "dft", "energy_above_hull_meV_per_atom": 83, "magnetic_order": "none"}, "notes_on_the_results": {"notes": ["The plasma frequency is 4.76 eV along a, 4.73 along c and 4.45 along b, with a root mean square of 4.65. On their own k-mesh, these sums have 0.35 states per eV and atom at the Fermi level.", "The resistivity times λ is 16.9 × 10⁻¹⁶ Ω m² along a, 17.2 along c and 21.2 along b, with a harmonic mean of 18.2."]}, "run_times": {"this_property": ["r²SCAN single point with band energies, 18 runs (13 atoms, 160 k-points): from 9 s (bands at 51 k-points) to 94 s (bands at 1,023 k-points) on 16 vCPUs, summing to 13 min.", "BoltzTraP2, band interpolation and Boltzmann transport, 5 runs (13 atoms): from 6 s (5 bands, 51 irreducible k-points) to 33 s (6 bands, 2,178 irreducible k-points) on 4 vCPUs (AMD EPYC), summing to 65 s.", "BoltzTraP2, band interpolation and Boltzmann transport (13 atoms, 6 bands, 6,141 irreducible k-points): 2.2 min on 32 vCPUs (Intel Xeon).", "Together these used 4.7 vCPU-hours."]}}